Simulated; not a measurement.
{"formula": "Rb2PbCl6", "space_group": "Fm-3m", "property": "infrared spectrum", "method": {"name": "r²SCAN+rVV10, from the harmonic vibrations at Γ and the Born charges, with the response to a field in r²SCAN", "program": "dft", "known_error": "In our tests of r²SCAN on 200 measured infrared and Raman lines of 41 crystals, half of the frequencies were within 1.6% and nine in ten within 7%, soft ones worst, but no intensity was compared with a measurement."}, "notes": ["By symmetry, the optical modes are A1g + Eg + 2T2g, seen in Raman spectra alone; 3T1u, seen in infrared spectra alone; and T1g + T2u, seen in neither.", "Only a few kinds of bond are examined in naming a mode's motion, so it may also stretch others.", "The lines are at their harmonic, transverse frequencies. Stability away from Γ wasn't calculated. Intensities are areas, averaged over directions and for a mole of the formula as it's written. A relative one has the largest as 100, and is null where symmetry forbids the line. Only the main shares of the kinetic energy are given.", "The values leave out spin–orbit coupling.", "The remaining notes are on the crystal's structure and ground state.", "The gap of a halide in r²SCAN+rVV10 is typically 25 to 35% too narrow, by our tests."], "caution": "Some of these results are doubtful; see the notes after them.", "structure": {"cell": {"a": 10.131}, "sites": [["Rb", "8c", 0.25, 0.25, 0.25], ["Pb", "4a", 0, 0, 0], ["Cl", "24e", 0.2499, 0, 0]], "relaxed_in": "r²SCAN+rVV10", "starting_structure": "a measured one from the Crystallography Open Database"}, "values": {"infrared_active_lines": 3, "strongest_line_cm-1": 274, "its_intensity_km_per_mol": 440, "total_intensity_km_per_mol": 825, "highest_polar_longitudinal_frequency_cm-1": 292, "lines": [{"frequency_cm-1": 18, "symmetry": "T1g", "relative_intensity": null, "raman_active": false, "kinetic_energy": "Cl 100%", "motion": "turns PbCl₆ groups"}, {"frequency_cm-1": 56, "symmetry": "T2g", "relative_intensity": null, "raman_active": true, "kinetic_energy": "Rb 100%"}, {"frequency_cm-1": 59, "symmetry": "T1u", "relative_intensity": 26, "raman_active": false, "kinetic_energy": "Rb 70%, Pb 19%"}, {"frequency_cm-1": 98, "symmetry": "T2u", "relative_intensity": null, "raman_active": false, "kinetic_energy": "Cl 100%", "motion": "bends PbCl₆ groups"}, {"frequency_cm-1": 133, "symmetry": "T1u", "relative_intensity": 62, "raman_active": false, "kinetic_energy": "Cl 71%, Pb 28%", "motion": "bends PbCl₆ groups"}, {"frequency_cm-1": 149, "symmetry": "T2g", "relative_intensity": null, "raman_active": true, "kinetic_energy": "Cl 100%", "motion": "bends PbCl₆ groups"}, {"frequency_cm-1": 226, "symmetry": "Eg", "relative_intensity": null, "raman_active": true, "kinetic_energy": "Cl 100%", "motion": "stretches Pb–Cl antisymmetrically"}, {"frequency_cm-1": 274, "symmetry": "T1u", "relative_intensity": 100, "raman_active": false, "kinetic_energy": "Cl 82%, Pb 18%", "motion": "stretches Pb–Cl antisymmetrically"}, {"frequency_cm-1": 287, "symmetry": "A1g", "relative_intensity": null, "raman_active": true, "kinetic_energy": "Cl 100%", "motion": "stretches Pb–Cl symmetrically"}]}, "ground_state": {"method": "r²SCAN+rVV10", "program": "dft", "energy_above_hull_meV_per_atom": 0, "magnetic_order": "none"}, "notes_on_the_results": {"notes": ["The Born charges, as means over directions and each element's atoms, are 1.25 for Rb, 3.44 for Pb and −0.99 for Cl. A line's dipole needn't follow from the mean Born charges, since their principal values run from −1.50 to −0.74 for Cl. A flat surface's strongest phonon polariton, at which the permittivity is −1, lies at 288 cm⁻¹.", "The lowest vibration at Γ, at 18 cm⁻¹, is too near zero to tell whether the crystal would distort."]}, "run_times": {"this_property": ["r²SCAN+rVV10 finite-difference Γ-point phonons with their ground state (9 atoms, 5×5×5 k-mesh): 24 s on 16 vCPUs (Intel Xeon).", "r²SCAN DFPT permittivity and Born charges with their ground state (9 atoms, 5×5×5 k-mesh, further k-points of its own for the field's response): 11 s on 16 vCPUs (AMD EPYC).", "Together these used 9.3 vCPU-minutes."]}}